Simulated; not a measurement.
{"formula": "CaCuSF", "space_group": "P4/nmm", "property": "point defect", "of": {"defect": "Li on Ca's site"}, "method": {"name": "r²SCAN supercell at one k-point, searched from several starting structures in PBEsol, corrected for its size, and set against HSE06's band edges", "program": "VASP 6.6.1, with our DFT code for the band edges and the permittivity, and pydefect 0.10.1 for the correction", "known_error": "Twenty-four acceptors' levels were 0.26 eV from measured ones on average, and mostly too deep; formation energies were 0.5 eV off for Schottky and Frenkel pairs, nearly all in halides, and a like calculation of neutral oxygen vacancies was 0.8 eV off."}, "notes": ["Charges from +1 to −1 were calculated, in a supercell of 64 atoms whose images lie 10.7 Å apart. There, at one mean-value k-point, away from Γ, VASP relaxed seven defect structures with PBEsol, and then, with r²SCAN, the best at each charge that the defect held. A relaxation stops, often at its first step in the second functional, once it is predicted to gain under 4 meV more in the first or 8 meV in the second, and that gain is counted. One that runs out of steps may have up to 50 meV left. The size correction (after Kumagai and Oba) uses a static permittivity of 12.2 to 14.8 by axis.", "Only the nearest neighbours are listed, so longer bonds may be left out.", "The remaining notes are on the crystal's structure and ground state.", "r²SCAN puts Cu's and Ag's filled d levels too high, so such a compound's gap is typically 0.6 to 1.1 eV too narrow, and can close."], "caution": "Some of these results are doubtful; see the notes after them.", "values": {"stable_charges": null, "transition_levels": null, "formation_energy_with_fermi_level_at_valence_band_top_eV": null, "formation_energy_with_fermi_level_in_mid_gap_eV": null}, "structure": {"origin_choice": 2, "cell": {"a": 3.784, "c": 8.382}, "sites": [["Ca", "2c", 0.25, 0.25, 0.3402], ["Cu", "2a", 0.75, 0.25, 0], ["S", "2c", 0.25, 0.25, 0.8247], ["F", "2b", 0.75, 0.25, 0.5]], "relaxed_in": "r²SCAN", "starting_structure": "a calculated one, made by putting other elements into a structure from the Materials Project or the Crystallography Open Database and relaxing it with the learned potential PET-OMat"}, "ground_state": {"method": "r²SCAN", "program": "our DFT code", "energy_above_hull_meV_per_atom": 3, "magnetic_order": "none"}, "notes_on_the_results": {"notes": ["The band edges are HSE06's, by our DFT code, 2.9 eV apart. Aligned by the mean electrostatic potential, HSE06's valence-band top lies 0.68 eV below r²SCAN's, and its conduction-band bottom 0.11 eV above r²SCAN's, whose gap is 2.11 eV with the supercell's settings. Unless it is said below, a deep level stays put while those edges move, so its depth changes by that edge's shift.", "The defect's levels aren't settled, since at a charge of +1 a run didn't finish or didn't settle.", "The study goes on without counting those runs of the defect, so none of the numbers below is settled. That leaves no calculated state at a charge of +1, though one there may be stable. It may lie far lower, so any formation energy below may be far too high, and any charge beyond those that were calculated is a guess. As the Fermi level rises through the gap, the defect's charge goes from 0 to −1. (0/−1) is shallow: no deeper state of its hole was found, and a hydrogen-like model with a calculated band mass of 1.6 free-electron masses binds it by roughly 0.11 eV.", "At a charge of −1, it has 4 F at 1.97 Å, where Ca had 4 F at 2.32 Å and 4 S at 3.01 Å (of which 4 S are now 3.50 Å away), and lies 0.8 Å off the site.", "Formation energy, not settled: −0.31 eV with the Fermi level in mid-gap (1.03 eV at the valence-band top and −1.75 eV at the conduction-band bottom), under the conditions of growth that favour the defect most, with chemical potentials, counted from the elements at 0 K, of −2.10 eV for Li and −4.25 eV for Ca, in equilibrium with elemental Cu, solid CaF₂ from the Materials Project, solid CaS from the Materials Project, solid Cu₃S₂ (structure by analogy) and solid LiF from the Materials Project. Where the energy is below zero, the defect would form until it had moved the Fermi level. These energies put the crystal 3 meV per atom above its competing phases of other formulas, which is within the functional's error, so it is taken as level with them, which narrows the chemical potentials' range or fixes them.", "At a charge of +1 at least one starting structure didn't settle, or rearranged the whole cell, and is left out."]}, "run_times": {"this_property": ["Our DFT code, r²SCAN single point (8 atoms, 72 k-points): 7 s on 4 vCPUs (AMD EPYC).", "Our DFT code, HSE06 single point (8 atoms, 72 k-points): 14 s on 16 vCPUs (AMD EPYC).", "Our DFT code, r²SCAN single point with band energies (8 atoms, 144 k-points, bands at 4 k-points): 9 s on 4 vCPUs (AMD EPYC).", "Our DFT code, r²SCAN DFPT Γ-point phonons, permittivity and Born charges with their ground state (8 atoms, 128 k-points, further k-points of its own for the field's response): 27 s on 16 vCPUs (AMD EPYC).", "pydefect, finite-size charge corrections, 5 runs: 1 to 2 s each on 4 vCPUs (AMD EPYC), summing to 9 s.", "Its runs, timed or not, include those on the perfect crystal, and any on an element, but not those behind its hull of competing phases."]}}